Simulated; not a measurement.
{"formula": "Gd10S19", "space_group": "P4_2/n", "property": "electric field gradients and quadrupole couplings", "method": {"name": "r²SCAN", "program": "dft", "known_error": "In our tests on 74 crystals, none a known magnet or with a U, 83 quadrupole couplings lay typically 10% from the measured ones, but small ones can be far off, and in four salts with nearly degenerate d orbitals Fe's Mössbauer splittings were mostly 1.6 to 3 times too large."}, "notes": ["The gradients are for atoms at rest. Vzz is the tensor's principal value of largest size. A coupling is the size of eQVzz/h, for the isotope's tabulated quadrupole moment Q (Stone, IAEA, INDC(NDS)-0833, 2021). A site's number counts its element's sites in the structure's order.", "Spin–orbit coupling is left out, which can move the gradients at and beside Gd. In our tests it moved some heavy elements' by next to nothing, and Bi's in Bi₂Se₃ by over half.", "The gradient at Gd1, Gd2 and Gd3 is less sure than the known error says: in our tests on three metals, Gd's was 0.4 to 1.6 times the measured one.", "The gradients are those of the magnetic state, whose order, uneven filling of the orbitals or slight distortion can give a site a gradient or an asymmetry that the structure's symmetry forbids. Where it makes a site's atoms differ, the largest is given. An NQR line leaves out the hyperfine field of that order, which would split it.", "The remaining notes are on the crystal's structure and ground state.", "r²SCAN can choose the wrong magnetic order, or give one to a crystal that really has none."], "caution": "The crystal's structure or ground state is in some doubt; see the notes after the results.", "structure": {"origin_choice": 2, "cell": {"a": 8.756, "c": 15.886}, "sites": [["Gd", "4e", 0.75, 0.25, 0.1148], ["Gd", "8g", 0.0411, 0.1517, 0.3781], ["Gd", "8g", 0.0548, 0.1456, 0.8969], ["S", "2a", 0.25, 0.25, 0.25], ["S", "4e", 0.75, 0.25, 0.4349], ["S", "8g", 0.0293, 0.6953, 0.2505], ["S", "8g", 0.0484, 0.1516, 0.0729], ["S", "8g", 0.0538, 0.1487, 0.5619], ["S", "8g", 0.0744, 0.6138, 0.7499]], "relaxed_in": "r²SCAN", "starting_structure": "a calculated one from the Materials Project"}, "values": {"sites": {"Gd1": {"Vzz_1e21_V_per_m2": 4.15, "asymmetry": 0.4, "isotope": "155Gd", "quadrupole_coupling_size_MHz": 127, "highest_NQR_line_MHz": 65.5}, "Gd2": {"Vzz_1e21_V_per_m2": -7.97, "asymmetry": 0.55, "isotope": "155Gd", "quadrupole_coupling_size_MHz": 245, "highest_NQR_line_MHz": 128}, "Gd3": {"Vzz_1e21_V_per_m2": 8.33, "asymmetry": 0.6, "isotope": "155Gd", "quadrupole_coupling_size_MHz": 256, "highest_NQR_line_MHz": 135}, "S1": {"Vzz_1e21_V_per_m2": -1.23, "asymmetry": 0.0, "Vzz_axis": "along c", "isotope": "33S", "quadrupole_coupling_size_MHz": 2.06, "highest_NQR_line_MHz": 1.03}, "S2": {"Vzz_1e21_V_per_m2": -2.75, "asymmetry": 0.2, "Vzz_axis": "along c (towards a neighbouring Gd)", "isotope": "33S", "quadrupole_coupling_size_MHz": 4.62, "highest_NQR_line_MHz": 2.32}, "S3": {"Vzz_1e21_V_per_m2": 25.6, "asymmetry": 0.27, "Vzz_axis": "at right angles to c (towards a neighbouring S)", "isotope": "33S", "quadrupole_coupling_size_MHz": 42.9, "highest_NQR_line_MHz": 21.7}, "S4": {"Vzz_1e21_V_per_m2": -3.41, "asymmetry": 0.13, "Vzz_axis": "towards a neighbouring Gd", "isotope": "33S", "quadrupole_coupling_size_MHz": 5.72, "highest_NQR_line_MHz": 2.87}, "S5": {"Vzz_1e21_V_per_m2": -2.69, "asymmetry": 0.19, "Vzz_axis": "towards a neighbouring Gd", "isotope": "33S", "quadrupole_coupling_size_MHz": 4.51, "highest_NQR_line_MHz": 2.27}, "S6": {"Vzz_1e21_V_per_m2": 21.1, "asymmetry": 0.16, "Vzz_axis": "at right angles to c (towards a neighbouring S)", "isotope": "33S", "quadrupole_coupling_size_MHz": 35.4, "highest_NQR_line_MHz": 17.8}}}, "ground_state": {"method": "r²SCAN", "program": "dft", "energy_above_hull_meV_per_atom": 0, "magnetic_order": "antiferromagnetic", "kind_of_order_is_decided_in_this_method": false}, "notes_on_the_results": {"notes": ["By Löwdin's projections, S3's p orbital along the axis of Vzz holds 1.05 electrons, and the two across it 1.67 each on average; S4's p orbital along the axis of Vzz holds 1.63 electrons, and the two across it 1.57 each on average; S6's p orbital along the axis of Vzz holds 1.12 electrons, and the two across it 1.63 each on average. These counts move charge from anions to cations, so they compare only between sites with like neighbours, and to about 0.03 electron. In our tests such counts followed large changes of a gradient, but not always those of about 10%.", "The remaining notes are on the crystal's structure and ground state.", "The magnetic order is undecided, since the lowest states are too close to rank with confidence.", "The gap depends on the order: in r²SCAN and on the same k-points, another state, with a net moment of 14.0 μB per formula unit, has a gap that is 0.07 eV narrower.", "At its size, the gap in r²SCAN is typically 20 to 40% too narrow, by our tests, and can be under half the real one."]}, "run_times": {"this_property": ["r²SCAN single point with electric field gradients (58 atoms, 36 k-points, spin-polarised): 6.9 min on 16 vCPUs (Intel Xeon).", "r²SCAN single point (58 atoms, 36 k-points, spin-polarised): 9.1 min on 16 vCPUs (Intel Xeon).", "Together these used 4.3 vCPU-hours."]}}